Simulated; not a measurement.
{"formula": "Mn2FeGe3", "space_group": "Cmmm", "property": "optical response and colour of a metal", "method": {"name": "r²SCAN", "program": "dft", "known_error": "In our tests on 21 metals, its reflectance near 633 nm missed the measured one by 4 percentage points in the median, but by 19 to 28 in copper, TiN and AuAl₂, and in an earlier test by 38 in VN."}, "notes": ["The spectrum is that of independent particles, without local fields or spin–orbit coupling. The free electrons' damping isn't calculated, but taken as 0.1 eV. The transitions between bands are smeared by 0.1 eV, and their lifetimes, which would smooth peaks and dips, are left out.", "A reflectance is a flat surface's at normal incidence, and the colour is that of its mirror reflection in daylight. They and ε are means over polarisations. The film is free-standing and has that mean ε, and the sunlight is AM1.5G. The sphere is far smaller than the wavelength, and a value for a range is a mean over photon energy.", "These are the figures of the magnetic order that is given, and can change much with that order. The plasma energy and colour can be far off if the moments are false.", "The lowest plasmon is taken as the first energy at which ε₁ rises through zero with an ε₂ under 2, or under 5 if that zero is sharp. The strongest peak of energy loss can lie far higher. Over 8 eV ε₁ often grazes zero, so the plasmon can be many eV wide, and another zero could have counted. Its energy hasn't been tested against measurement.", "The remaining notes are on the crystal's structure and ground state.", "r²SCAN puts the magnetic metals Cr, Fe and Co too low in energy beside many of their compounds, so one that has been made can seem unstable, most of all where that element is among its competing phases.", "r²SCAN can give a metal moments that are too large, or that the real one lacks, and can choose the wrong order."], "values": {"unscreened_plasma_energy_of_free_electrons_eV": 4.31, "least_unscreened_plasma_energy_over_polarisations_eV": 2.48, "polarisation_of_plasmon_and_onset": "along c", "lowest_plasmon_eV": 18.52, "interband_onset_eV": null, "reflectance_percent": {"450 nm": 46, "550 nm": 53, "633 nm": 54, "650 nm": 54}, "permittivity_at_633_nm": {"ε1": 5.4, "ε2": 24}, "interband_ε2": {"0.5 eV": 26, "0.75 eV": 22, "1 eV": 19, "1.25 eV": 18, "1.5 eV": 18, "2 eV": 23, "3 eV": 13, "5 eV": 12}, "colour_CIELAB": {"L*": 77, "a*": 0, "b*": 6, "C*": 6}, "sunlight_absorbed_by_an_opaque_piece_percent": 46, "daylight_through_a_10_nm_film_percent": 23, "width_of_hyperbolic_range_eV": 0.0, "absorption_of_a_small_sphere_in_water_um2_per_um3": {"400 to 700 nm": 15, "700 to 1350 nm": 5.2}, "mean_interband_ε2_from_800_to_2500_nm": 20}, "structure": {"cell": {"a": 5.057, "b": 8.614, "c": 4.094}, "sites": [["Mn", "4e", 0.25, 0.25, 0], ["Fe", "2a", 0, 0, 0], ["Ge", "2b", 0.5, 0, 0], ["Ge", "4j", 0, 0.1654, 0.5]], "relaxed_in": "r²SCAN", "starting_structure": "a calculated one from the Open Quantum Materials Database"}, "ground_state": {"method": "r²SCAN", "program": "dft", "energy_above_hull_meV_per_atom": 54, "magnetic_order": "ferromagnetic"}, "notes_on_the_results": {"notes": ["The free electrons' plasma energy is 4.31 eV (3.4 along a, 2.5 along b and 6.2 along c). The plasmon is given for light polarised along c, where the crystal conducts best. That polarisation's ε₁ first rises through zero at 3.07 eV, but with an ε₂ of 9.9 that is too damped to count as a plasmon. The lowest zero that is sharp, or has little loss, is the plasmon at 18.52 eV.", "Up to 8 eV, the mean ε₂ of the transitions between bands has a local peak of 23 at 2.0 eV. For light polarised along c, the ε₂ of the transitions between bands is already over 1 at 0.3 eV, the lowest energy that is looked at, so no onset is given. A clear window, in which it stays under 1 just above the plasmon, is looked for only where the plasmon lies under 5 eV.", "At 633 nm, by axis, ε is 8.9 + 21i along a, 9.4 + 33i along b and −2.3 + 17i along c. Depending on the polarisation, it reflects 50% along a, 58% along b and 54% along c, a contrast of 8 points.", "The absorption of a small sphere of it in water has no strong, clear peak between 0.5 and 5 eV, but rises to 41 μm² per μm³ by 5 eV. The sphere's plasmon needs ε₁ near −3.5 and a small ε₂.", "From 0.42 eV to 3.07 eV, ε₁ is negative for one polarisation and positive for another, and that is the widest of several such stretches. But to count as hyperbolic it has to be larger in size than ε₂ in both, and no such range is 0.05 eV wide. Within that stretch it comes nearest at 1.00 eV, where ε is 5.8 + 19i along a, 18 + 23i along b and −23 + 20i along c."]}, "run_times": {"this_property": ["r²SCAN single point with independent-particle optics (6 atoms, 1,000 k-points, 43 empty bands, spin-polarised): 19 min on 4 vCPUs (AMD EPYC)."]}}